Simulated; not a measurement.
{"formula": "Rb2PbSnBr6", "space_group": "P2_1/c", "property": "orbital make-up of the electronic states", "method": {"name": "r²SCAN+rVV10, with Löwdin's projections of the states", "program": "our DFT code", "known_error": "In our tests on 61 crystals, our DFT code and VASP agreed within 0.05 eV on a centre and 1 point on a share nine times in ten, but another choice of orbitals often changes a share by 10 to 60% of itself, and typically moves a centre by 0.1 eV, or by 0.3 for an early metal's d and 0.7 for a metal's p."}, "notes": ["Our DFT code projects the states on free atoms' orbitals, made orthogonal by Löwdin's method, and our own script averages over energy, so counts and shares are approximate.", "A shell's centre is the mean energy of the middle 80% of its filled states, over all its element's atoms, and its marks are the means around their 10% and 90% points. Its count includes its share of the bonds, so a formally empty shell has one too.", "Energies are from the valence-band top, and states are counted down to −17 eV. A shell may have gaps between its marks, so its centre is a mean and needn't be a level. Weight in a distant band can pull a mark far out, and the centre too.", "The shares of the highest filled and the lowest empty state are means over any states that are degenerate with them. Those within 0.3 eV can differ, since a flatter band nearby can outweigh that state.", "The rest of the states lies in shells that aren't named, such as most elements' outer s, or in no orbital, as between the atoms. Most metals' empty p shells aren't projected on, so their neighbours' counts and shares take in part of that weight.", "These states are calculated without spin–orbit coupling, which would split Br 4p, Pb 6p, Rb 4p and Sn 5p.", "The remaining notes are on the crystal's structure and ground state.", "Without spin–orbit coupling, the gap in r²SCAN+rVV10 of a compound of Pb, Bi or Po can be far wider than the real one, as it is in PbTe and Bi₂Te₃.", "With spin–orbit coupling a gap in r²SCAN+rVV10 is usually too narrow, so it needn't be nearer the real one than the gap without."], "structure": {"cell": {"a": 7.617, "b": 8.383, "c": 13.655, "beta": 123.76}, "sites": [["Rb", "4e", 0.2874, 0.0904, 0.7506], ["Pb", "2a", 0, 0, 0], ["Sn", "2d", 0.5, 0, 0.5], ["Br", "4e", 0.1463, 0.0236, 0.2527], ["Br", "4e", 0.2324, 0.6884, 0.0512], ["Br", "4e", 0.3754, 0.1932, 0.0518]], "relaxed_in": "r²SCAN+rVV10", "starting_structure": "a calculated one from the Alexandria database"}, "values": {"filled_shells": {"Rb 4p": {"electrons_per_atom": 6.0, "centre_eV": -10.71, "lower_mark_eV": -10.7, "upper_mark_eV": -10.7}, "Pb 6s": {"electrons_per_atom": 2.0, "centre_eV": -7.57, "lower_mark_eV": -9.0, "upper_mark_eV": -1.8}, "Pb 6p": {"electrons_per_atom": 1.4, "centre_eV": null, "lower_mark_eV": null, "upper_mark_eV": -2.3}, "Sn 5s": {"electrons_per_atom": 1.9, "centre_eV": -5.52, "lower_mark_eV": -8.1, "upper_mark_eV": -0.8}, "Sn 5p": {"electrons_per_atom": 1.5, "centre_eV": null, "lower_mark_eV": null, "upper_mark_eV": -2.9}, "Br 4p": {"electrons_per_atom": 5.5, "centre_eV": -2.73, "lower_mark_eV": -4.2, "upper_mark_eV": -1.9}}, "shares_within_0.3_eV_of_the_valence_band_top_percent": {"Br 4p": 62, "Sn 5s": 23, "Pb 6s": 9, "Pb 6p": 3, "Sn 5p": 2, "the rest": 2}, "shares_within_0.3_eV_of_the_conduction_band_bottom_percent": {"Pb 6p": 41, "Sn 5p": 40, "Br 4p": 7, "the rest": 12}, "shares_of_the_highest_filled_state_percent": {"Br 4p": 65, "Sn 5s": 23, "Pb 6s": 11, "the rest": 1}, "shares_of_the_lowest_empty_state_percent": {"Pb 6p": 43, "Sn 5p": 42, "Br 4p": 5, "the rest": 10}}, "ground_state": {"method": "r²SCAN+rVV10", "program": "our DFT code", "energy_above_hull_meV_per_atom": 25, "magnetic_order": "none"}, "notes_on_the_results": {"notes": ["Part of Pb 6p lies far down, among the s bands, which pull its lower mark down to −15.0 eV, and can pull its centre too, which comes out at −4.98 eV, so neither is given as a value.", "Part of Sn 5p lies far down, among the s bands, which pull its lower mark down to −15.0 eV, and can pull its centre too, which comes out at −5.03 eV, so neither is given as a value.", "The highest energy at which Rb 4p holds most of the states is −10.65 eV, and the next band begins 2.00 eV above that."]}, "run_times": {"this_property": ["Our DFT code, r²SCAN+rVV10 single point with density of states (20 atoms, 36 k-points, 280-point k-mesh for the density of states): 1.7 min on 16 vCPUs (Intel Xeon)."]}}